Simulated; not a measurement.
{"formula": "La3Pd2Ag4", "space_group": "C2/m", "property": "electric field gradients and quadrupole couplings", "method": {"name": "r²SCAN", "program": "our DFT code", "known_error": "In our tests on 74 crystals, 83 quadrupole couplings of various elements lay typically 10% from the measured ones, and within 25% four times in five, though small ones can be far off."}, "notes": ["The gradients are for atoms at rest. Vzz is the tensor's principal value of largest size. A coupling is the size of eQVzz/h, for the isotope's tabulated quadrupole moment Q (Stone, IAEA, INDC(NDS)-0833, 2021). A site's number counts its element's sites in the structure's order.", "The gradient at Pd is what is left of large parts that cancel. In our repeats of gradients over 0.3 × 10²¹ V/m² that passed our other checks, our DFT code's and VASP's sizes differed by over a quarter at 3 of 36 sites of Pd and 12 of 55 of Pt."], "caution": "Some of these results are doubtful; see the notes after them.", "values": {"sites": {"La1": {"Vzz_1e21_V_per_m2": 5.08, "asymmetry": 0.0, "Vzz_axis": "at 62° to its shortest bond (to Pd)", "isotope": "139La", "quadrupole_coupling_size_MHz": 25.3, "highest_NQR_line_MHz": 5.42}, "La2": {"Vzz_1e21_V_per_m2": -5.48, "asymmetry": 0.44, "Vzz_axis": "along b", "isotope": "139La", "quadrupole_coupling_size_MHz": 27.3, "highest_NQR_line_MHz": 5.73}, "Pd": {"Vzz_1e21_V_per_m2": -10.5, "asymmetry": 0.93, "isotope": "105Pd", "quadrupole_coupling_size_MHz": 168, "highest_NQR_line_MHz": 44.9}, "Ag1": {"Vzz_1e21_V_per_m2": 6.41, "asymmetry": 0.43}, "Ag2": {"Vzz_1e21_V_per_m2": -8.36, "asymmetry": 0.7}}}, "structure": {"cell": {"a": 11.643, "b": 4.431, "c": 9.279, "beta": 116.13}, "sites": [["La", "2a", 0, 0, 0], ["La", "4i", 0.3154, 0, 0.3614], ["Pd", "4i", 0.3917, 0, 0.7332], ["Ag", "4i", 0.0149, 0, 0.3579], ["Ag", "4i", 0.2646, 0, 0.924]], "relaxed_in": "r²SCAN", "starting_structure": "a calculated one from the Alexandria database"}, "ground_state": {"method": "r²SCAN", "program": "our DFT code", "energy_above_hull_meV_per_atom": 39, "magnetic_order": "none"}, "notes_on_the_results": {"notes": ["At Pd, Ag1 and Ag2, a coarser mesh of k-points may change the gradient by up to a quarter, or by 0.04 × 10²¹ V/m² where it is small.", "Where the asymmetry is near 1, Vzz's sign and axis say little."]}, "run_times": {"this_property": ["Our DFT code, r²SCAN single point with electric field gradients, 2 runs (9 atoms): 28 s (972 k-points) and 41 s (1,920 k-points) on 16 vCPUs (AMD EPYC)."]}}